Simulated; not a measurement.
{"formula": "LiMgIrH6", "space_group": "P-43m", "property": "electric field gradients and quadrupole couplings", "method": {"name": "r²SCAN", "program": "dft", "known_error": "These runs use's own PAW data, which differ from the ground state's."}, "notes": ["The gradients are for atoms at rest. Vzz is the tensor's principal value of largest size. A coupling is the size of eQVzz/h, for the isotope's tabulated quadrupole moment Q (Stone, IAEA, INDC(NDS)-0833, 2021). A site's number counts its element's sites in the structure's order.", "Spin–orbit coupling is left out, which can move the gradients at and beside Ir. In our tests it moved some heavy elements' by next to nothing, and Bi's in Bi₂Se₃ by over half.", "Our tests had no ²H.", "The remaining notes are on the crystal's structure and ground state.", "The gap in r²SCAN is typically 20 to 30% too narrow, by our tests."], "values": {"sites": {"Li1": {"Vzz_1e21_V_per_m2": 0.0}, "Li2": {"Vzz_1e21_V_per_m2": -0.01, "asymmetry": 0.0, "isotope": "7Li", "quadrupole_coupling_size_MHz": 0.0095, "highest_NQR_line_MHz": 0.0048}, "Mg1": {"Vzz_1e21_V_per_m2": 0.0}, "Mg2": {"Vzz_1e21_V_per_m2": -0.047, "asymmetry": 0.0, "isotope": "25Mg", "quadrupole_coupling_size_MHz": 0.227, "highest_NQR_line_MHz": 0.068}, "Ir": {"Vzz_1e21_V_per_m2": -1.2, "asymmetry": 0.0, "Vzz_axis": "along ⟨111⟩", "isotope": "191Ir", "quadrupole_coupling_size_MHz": 23.7, "highest_NQR_line_MHz": 11.8}, "H1": {"Vzz_1e21_V_per_m2": 1.21, "asymmetry": 0.06, "isotope": "2H", "quadrupole_coupling_size_MHz": 0.083, "highest_NQR_line_MHz": 0.064}, "H2": {"Vzz_1e21_V_per_m2": 1.23, "asymmetry": 0.06, "isotope": "2H", "quadrupole_coupling_size_MHz": 0.085, "highest_NQR_line_MHz": 0.065}}}, "structure": {"cell": {"a": 6.641}, "sites": [["Li", "1a", 0, 0, 0], ["Li", "3d", 0.5, 0, 0], ["Mg", "1b", 0.5, 0.5, 0.5], ["Mg", "3c", 0, 0.5, 0.5], ["Ir", "4e", 0.2578, 0.2578, 0.2578], ["H", "12i", 0.2495, 0.2495, 0.506], ["H", "12i", 0.2516, 0.2516, 0.0095]], "relaxed_in": "r²SCAN", "starting_structure": "a calculated one from the Materials Project"}, "ground_state": {"method": "r²SCAN", "program": "dft", "energy_above_hull_meV_per_atom": 0, "magnetic_order": "none"}, "notes_on_the_results": {"notes": ["Among the atoms of Ir, Vzz lies along 4 different directions.", "By Löwdin's projections in the DFT code, Ir's d orbitals hold 8.20 electrons, and dxy + dx²−y² − (dxz + dyz)/2 − dz² is −0.01, with z along the axis of Vzz. These counts move charge from anions to cations, so they compare only between sites with like neighbours, and to about 0.03 electron. A positive imbalance makes Vzz more positive, but uneven p orbitals, which aren't counted, often outweigh it.", "The gradient at Ir is less sure than the known error says."]}, "run_times": {"this_property": ["r²SCAN single point with electric field gradients (36 atoms, 128 k-points): 16 s on 4 vCPUs (Intel Xeon).", "r²SCAN single point (36 atoms, 128 k-points): 24 s on 4 vCPUs (Intel Xeon).", "Together these used 2.7 vCPU-minutes."]}}